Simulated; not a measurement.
{"formula": "Y2HfZrAs4", "space_group": "P2/m", "property": "Bader charges", "method": {"name": "r²SCAN, with Bader's analysis of the density", "program": "our DFT code", "known_error": "In our tests on over 100 crystals, our DFT code's and VASP's mean charges of an element differed by 0.01 e in the median, and by about 0.3 e at most, in perchlorates, where our DFT code's match a calculation with all the electrons."}, "notes": ["A Bader charge is not an oxidation state: in a salt it's usually smaller, and in an alloy it also counts how the atoms share the space.", "Our own script averages the atoms' charges, and gives any maximum of the density on a bond between two like atoms of a non-metal or metalloid to those atoms.", "Electrons between the atoms, as in an electride, count as an atom's unless the density has a maximum there.", "The values leave out spin–orbit coupling."], "structure": {"cell": {"a": 6.845, "b": 3.951, "c": 6.907, "beta": 109.25}, "sites": [["Y", "1a", 0, 0, 0], ["Y", "1e", 0.5, 0.5, 0], ["Hf", "1f", 0, 0.5, 0.5], ["Zr", "1g", 0.5, 0, 0.5], ["As", "2m", 0.2424, 0, 0.7334], ["As", "2n", 0.2529, 0.5, 0.265]], "relaxed_in": "r²SCAN", "starting_structure": "a calculated one from the Alexandria database"}, "values": {"mean_charges_e": {"Y": 1.75, "Hf": 1.8, "Zr": 1.73, "As": -1.76}, "mean_basin_volumes_Å3": {"Y": 15.3, "Hf": 14.6, "Zr": 14.7, "As": 29.1}}, "ground_state": {"method": "r²SCAN", "program": "our DFT code", "energy_above_hull_meV_per_atom": 22, "magnetic_order": "none"}, "run_times": {"this_property": ["Our DFT code, r²SCAN single point with Bader charges (8 atoms, 490 k-points): 16 s on 16 vCPUs (AMD EPYC)."]}}